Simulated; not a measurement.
{"formula": "NiP2O6", "space_group": "C2/c", "property": "surface energy and band edges", "of": {"face": "(0 0 1)", "termination": "half a plane of O, with half a plane of Ni at 0.87 Å, P at 1.33 Å, O at 1.51 Å, half a plane of O at 1.72 Å and O at 2.22 Å beneath it as cut"}, "method": {"name": "r²SCAN+U (U = 2.4 eV on Ni) on a slab, with HSE06 for the band edges that are marked so", "program": "dft", "known_error": "Magnets with a gap are untested, and on ten faces of other crystals ionisation energies were on average 0.8 eV too low in r²SCAN and 0.4 eV off in HSE06, and up to 1.7 and 1.1 too low. No slab in those tests had a U."}, "notes": ["The slab was started in the crystal's magnetic order, and no other was tried at the face.", "The band edges are the crystal's own, and leave out the face's states in the gap.", "The moments are sizes, for each element's outermost atoms, however deep those lie. Each is within a sphere whose radius is about 0.4 of its atom's shortest bond, so a change in that bond at the face changes the value by that alone.", "The cut isn't flat, but goes round some atoms.", "The cut breaks 10.4 Ni–O (2.00 to 2.11 Å) bonds per nm², for the two new faces together.", "With a U, the d or f electrons at a face may have several states, and no other was sought.", "The slab is bare and stoichiometric. A learned potential (PET-OMat) chose its cut and starting positions, from which r²SCAN+U relaxed it, with its middle held. A reconstruction may have been missed.", "The remaining notes are on the crystal's structure and ground state.", "In our tests on oxides of divalent Mn or Ni, the gap in r²SCAN with a U was mostly too narrow, by up to 1.8 eV.", "r²SCAN+U can choose the wrong magnetic order, or give one to a crystal that really has none."], "structure": {"cell": {"a": 11.643, "b": 8.23, "c": 9.891, "beta": 118.56}, "sites": [["Ni", "4c", 0.25, 0.25, 0], ["Ni", "4e", 0, 0.5569, 0.25], ["P", "8f", 0.0104, 0.2392, 0.4773], ["P", "8f", 0.1974, 0.0081, 0.6977], ["O", "8f", 0.0334, 0.3826, 0.4057], ["O", "8f", 0.0485, 0.2576, 0.9164], ["O", "8f", 0.0753, 0.1089, 0.1522], ["O", "8f", 0.146, 0.1451, 0.5674], ["O", "8f", 0.2002, 0.4158, 0.823], ["O", "8f", 0.2346, 0.0755, 0.8505]], "relaxed_in": "r²SCAN+U (U = 2.4 eV on Ni)", "starting_structure": "a calculated one from the Materials Project", "slab": {"atoms": 216, "thickness_A": 26.1, "surface_cell": {"a": 8.23, "b": 11.64, "gamma": 90.0}}}, "values": {"surface_energy_J_per_m2": 0.85, "ionisation_energy_eV": 9.08, "electron_affinity_eV": 4.35, "ionisation_energy_hse06_eV": 9.79, "electron_affinity_hse06_eV": 3.85, "gap_at_face_eV": 2.26, "filled_surface_states_above_valence_top_eV": 0.62, "empty_surface_states_below_conduction_bottom_eV": 1.86, "tensile_surface_stress_averaged_over_directions_N_per_m": 0.0, "outer_atoms_move_out_from_slab_middle_A": {"O": -0.02}, "moment_within_spheres_of_topmost_atoms_μB": {"Ni": 1.63}, "their_moment_within_spheres_in_the_crystal_μB": {"Ni": 1.75}}, "ground_state": {"method": "r²SCAN+U", "program": "dft", "energy_above_hull_meV_per_atom": 0, "magnetic_order": "antiferromagnetic"}, "run_times": {"this_property": ["The learned potential PET-OMat, first guess at the structure, which DFT may not use (72 atoms): 11 s on 4 vCPUs (AMD EPYC).", "The learned potential PET-OMat, screening and relaxations of candidate slabs, 6 runs: from 9 s (at most 96 atoms) to 16 min (at most 200 atoms, 7 faces) on 16 vCPUs (AMD EPYC), summing to 33 min.", "r²SCAN+U relaxation in a fixed cell, 8 runs (4 k-points, spin-polarised, cell with vacuum): from 6.0 min (144 atoms, 7 steps) to 2.3 h (216 atoms, 46 steps) on 16 vCPUs (Intel Xeon), summing to 4.0 h.", "r²SCAN+U single point, 16 runs (spin-polarised): from 26 s (72 atoms, 18 k-points) to 18 min (216 atoms, 6 k-points, cell with vacuum) on 16 vCPUs (Intel Xeon), summing to 83 min.", "r²SCAN+U single point with band energies, 6 runs (spin-polarised): from 19 s (72 atoms, 8 k-points, bands at 1 k-point) to 40 min (216 atoms, 6 k-points, bands at 17 k-points, cell with vacuum) on 16 vCPUs, summing to 2.0 h.", "HSE06 single point with band energies (72 atoms, 8 k-points, bands at 2 k-points, spin-polarised): 1.7 min on 32 vCPUs (AMD EPYC).", "HSE06 single point, 4 runs (144 atoms, spin-polarised, cell with vacuum): from 11 min (2 k-points) to 29 min (4 k-points) on 16 vCPUs (Intel Xeon), summing to 79 min.", "Together these used 149 vCPU-hours.", "These runs were for 4 cuts of its faces together."]}}